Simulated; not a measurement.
{"formula": "Cu3Ga3Te4Se2", "space_group": "Cc", "property": "band gap", "method": {"name": "HSE06, without phonons or spin–orbit coupling, but for the values that name the coupling", "program": "dft", "known_error": "In our tests on 80 compounds of Cu or Ag, HSE06 missed the measured gap by 0.35 eV on average, and was usually too narrow."}, "notes": ["The change that spin–orbit coupling makes to the gap is from HSE06 made self-consistent with it."], "caution": "The crystal's structure or ground state is in some doubt; see the notes after the results.", "structure": {"cell": {"a": 20.266, "b": 8.293, "c": 7.149, "beta": 90.26}, "sites": [["Cu", "4a", 0, 0.1137, 0], ["Cu", "4a", 0.1652, 0.3595, 0.1943], ["Cu", "4a", 0.3195, 0.1232, 0.3523], ["Ga", "4a", 0.1593, 0.1178, 0.674], ["Ga", "4a", 0.3293, 0.3744, 0.8457], ["Ga", "4a", 0.4973, 0.1343, 0.029], ["Te", "4a", 0.0397, 0.3639, 0.1823], ["Te", "4a", 0.2006, 0.3774, 0.852], ["Te", "4a", 0.3676, 0.1191, 0.0253], ["Te", "4a", 0.3738, 0.3661, 0.5049], ["Se", "4a", 0.038, 0.1164, 0.6791], ["Se", "4a", 0.2011, 0.1178, 0.3504]], "relaxed_in": "r²SCAN+rVV10", "starting_structure": "a calculated one from the Alexandria database"}, "values": {"band_gap_eV": 1.12, "gap_type": "direct", "valence_top_at": "Γ", "conduction_bottom_at": "Γ", "least_direct_gap_eV": 1.12, "band_gap_with_spin_orbit_eV": 0.92, "least_direct_gap_with_spin_orbit_eV": 0.92}, "ground_state": {"method": "r²SCAN+rVV10", "program": "dft", "energy_above_hull_meV_per_atom": 17, "band_gap_eV": 0.5, "band_gap_with_spin_orbit_eV": 0.36, "magnetic_order": "none"}, "notes_on_the_results": {"notes": ["The coupling changes the ground state's gap, and its direct gaps on average, by so little that the bands are taken not to be inverted by it.", "The remaining notes are on the crystal's structure and ground state.", "The ground state's band edges weren't searched for again with spin–orbit coupling, so its gap with that may be too wide."]}, "run_times": {"this_property": ["HSE06 single point with band energies (24 atoms, 36 k-points, bands at 3 k-points): 1.7 min on 32 vCPUs (AMD EPYC).", "HSE06 single point with band energies, 2 runs (24 atoms, bands at 5 k-points): 74 s (9 k-points) and 2.4 min (15 k-points) on 16 vCPUs (AMD EPYC).", "HSE06+SOC single point (24 atoms, 15 k-points): 4.6 min on 32 vCPUs (AMD EPYC).", "Together these used 4.3 vCPU-hours."]}}